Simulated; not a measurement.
{"formula": "Sr4BiAt5", "space_group": "C2/m", "property": "relaxed structure and formation energy", "method": {"name": "r²SCAN+rVV10", "program": "dft", "known_error": "On compounds with a large volume per atom in our tests, it missed measured formation enthalpies by 0.06 eV per atom and volumes by 1.7% on average."}, "notes": ["A learned potential took the relaxation's first steps, and DFT finished it. No distortion of lower symmetry was looked for, except any that an order of spins or orbitals brings, so the crystal may be unstable against one.", "The values with spin–orbit coupling rest on a further run, with no atom moved. All the others leave it out. In our tests on four compounds of Pb, formation energies lay 0.12 eV per atom below measured enthalpies on average without the coupling, and 0.03 below with it.", "The hull is built from a list of measured and predicted phases of these elements, in the same method. Most of those were relaxed by a learned potential and then loosely by DFT, which in a few left the potential's cell as it was.", "A label such as Sr1 counts that element's sites, in the structure's order.", "Our list of phases has no other structure of this formula, so none was compared.", "Nearly all the compounds of At from which the hull is built are copies of like elements' compounds, so a missing competing phase is likelier than usual.", "Spin–orbit coupling, left out unless a result names it, is strong in At. In our r²SCAN tests it raised four astatides' formation energies by 0.2 eV per At atom, lowered KAtF₄'s by as much, and narrowed the astatides' gaps by up to 0.9 eV.", "Astatine has no stable isotope, so this crystal is radioactive.", "Its two gaps alone don't show whether spin–orbit coupling has inverted the bands.", "Without spin–orbit coupling, the gap in r²SCAN+rVV10 of a compound of Pb, Bi or Po can be far wider than the real one, as it is in PbTe and Bi₂Te₃.", "With spin–orbit coupling a gap in r²SCAN+rVV10 is usually too narrow, unless the bands are inverted, so it needn't be nearer the real one than the gap without."], "structure": {"cell": {"a": 20.919, "b": 4.825, "c": 9.449, "beta": 105.16}, "sites": [["Sr", "4i", 0.1621, 0, 0.0951], ["Sr", "4i", 0.4946, 0, 0.7604], ["Bi", "2a", 0, 0, 0], ["At", "2c", 0, 0, 0.5], ["At", "4i", 0.3261, 0, 0.6499], ["At", "4i", 0.3322, 0, 0.1652]], "relaxed_in": "r²SCAN+rVV10", "before_relaxation": {"source": "a guess, made by putting other elements into another crystal's structure, with its cell estimated from like compounds, by learned potentials and a fit to DFT's volumes", "space_group": "C2/m", "cell": {"a": 21.063, "b": 4.835, "c": 9.559, "beta": 104.83}, "sites": [["Sr", "4i", 0.1611, 0, 0.0967], ["Sr", "4i", 0.4928, 0, 0.7626], ["Bi", "2a", 0, 0, 0], ["At", "2c", 0, 0, 0.5], ["At", "4i", 0.3251, 0, 0.6455], ["At", "4i", 0.3328, 0, 0.1627]]}}, "values": {"formation_energy_eV_per_atom": -1.565, "energy_above_hull_meV_per_atom": 0, "band_gap_eV": 1.75, "gap_is_direct": true, "least_direct_gap_eV": 1.75, "density_g_per_cm3": 5.81, "volume_Å3_per_atom": 46.03, "magnetic_order": "none", "formation_energy_with_spin_orbit_eV_per_atom": -1.448, "band_gap_with_spin_orbit_eV": 1.37, "least_direct_gap_with_spin_orbit_eV": 1.37, "dimensions_of_bonding": 3, "is_polar": false, "nearest_neighbours_Å": {"Sr–Bi": 3.27, "Sr–At": 3.37}, "neighbours": {"Sr1": "1 Bi at 3.27 Å and 5 At (2 at 3.37, 1 at 3.45 and 2 at 3.47 Å)", "Sr2": "2 Bi at 3.29 Å and 4 At (1 at 3.40, 2 at 3.47 and 1 at 3.51 Å)", "Bi": "6 Sr (2 at 3.27 and 4 at 3.29 Å) [octahedron, angles 86 to 94°]", "At1": "4 Sr at 3.47 Å", "At2": "3 Sr (2 at 3.37 and 1 at 3.40 Å)", "At3": "4 Sr (1 at 3.45, 2 at 3.47 and 1 at 3.51 Å)"}, "lowest_mixture_of_other_formulas": [{"formula": "SrAt2", "space_group": "P-3m1", "share_of_atoms": 0.6, "formation_energy_eV_per_atom": -1.669, "structure_is_by_analogy": true}, {"formula": "Sr2BiAt", "space_group": "C2/c", "share_of_atoms": 0.4, "formation_energy_eV_per_atom": -1.386, "structure_is_by_analogy": true}], "energy_above_that_mixture_meV_per_atom": -9}, "notes_on_the_results": {"notes": ["The formation energy is relative to fcc Sr (ferromagnetic in r²SCAN+rVV10, unlike the real metal; the moments lower that metal by about 8 meV per Sr atom), rhombohedral Bi and solid At₂ (a calculated form, as the solid has never been made).", "The relaxed crystal is itself among the listed phases, one built by analogy with a form of Sr₄BiI₅.", "No moments survive from a start with parallel spins.", "The band gap is direct, at Γ."]}, "run_times": {"relaxation_and_ground_state": ["The learned potential PET-MAD, first guess at the structure, which DFT may not use (10 atoms): 13 s on 4 vCPUs (AMD EPYC).", "r²SCAN+rVV10 single point, 2 runs (10 atoms): 43 s (15 k-points) and 95 s (24 k-points, spin-polarised) on 4 vCPUs (Intel Xeon).", "r²SCAN+rVV10 relaxation, 2 runs (10 atoms): 40 s (96 k-points, 2 steps) and 5.3 min (24 k-points, 28 steps) on 16 vCPUs (Intel Xeon).", "r²SCAN+rVV10 single point with band energies, 2 runs (10 atoms, 24 k-points): 16 s (bands at 32 k-points) and 23 s (bands at 74 k-points) on 16 vCPUs (Intel Xeon).", "r²SCAN+rVV10+SOC single point with band energies, 2 runs (10 atoms, 15 k-points): 99 s (bands at 10 k-points) and 20 min (with a search for the band edges over many further k-points) on 16 vCPUs (Intel Xeon).", "Together these used 7.8 vCPU-hours."]}}